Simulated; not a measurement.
{"material": "amorphous Lu₂Si₂O₇ on 4H-SiC", "family": "amorphous insulators on GaN and silicon carbide", "design": {"channel": "4H-SiC", "host": "Si", "guest": "Lu", "share": 0.5, "nitrogen": 0}, "what": "one periodic stack of amorphous Lu₂Si₂O₇ and 4H-SiC(0001), with two interfaces", "formula": "Lu18C120H24O75Si138", "method": "Quenched from the melt with the learned potential PET-MAD, and partly relaxed in r²SCAN with the channel's inner planes held. The barriers use this stack's line-up, HSE06 edges for the channel, and dielectric-dependent PBE0 edges for the vibrating glass. The channel is two mirrored halves, whose backs are capped with hydrogen and face each other across a gap.", "check_against_measurements": {"summary": "Barriers for holes were compared with 18 photoemission values from three groups, mostly of simple oxides on GaN. A change of insulator within one group's values was 0.63 eV off, against 1.03 eV for predicting no change, but among the metal oxides alone it was hardly better than predicting no change. Barriers for electrons failed the same check (1.6 eV off, no better than no change), and oxynitrides, the interface's own dipole and the other properties are unchecked.", "properties": {"barrier for holes": {"bar": "missed, with an error in a change of 0.63 eV, where 0.5 was allowed and predicting no change gives 1.03", "least_change_taken_as_resolved": "0.65 eV"}}, "failed": {"barrier for electrons": "an error in a change of 1.63 eV, against a bar of 0.50 and 1.60 for predicting no change"}}, "known_limit": "Against 12 measured cases on GaN and SiC, ten of this method's conduction edges were within about 0.8 eV, as often high as low. MgO's was about 3 eV too low, and that of an oxide of Al and Ti 1.5 eV too high. So a change in the barrier for electrons between insulators was no better than predicting none.", "caveats": ["By our own rule, a cell is partly crystallised if its cations' strongest Bragg peak is over half a perfect crystal's. Glassy ones have 0.15 to 0.4 of it, and some lie between.", "The hybrid's gaps of these glasses can miss those of real films by about 2 eV either way. Silica's is 9.9 eV against a measured 8.9 (Afanas'ev and Stesmans, 2000), and MgO's barriers on GaN are 2.3 eV for holes and 0.1 for electrons, against a measured 1.2 and 2.8 (Supardan and colleagues, 2019)."], "against_photoemission": "This very pair wasn't compared. In the check's SiO₂ on 4H-SiC, the insulator's conduction edge over the channel's valence edge is 0.13 eV above one group's measured value, and the barrier for holes is 0.88 eV above one group's measured value. This design may miss by another amount.", "quench_ps": 13.8, "partly_crystallised": false, "strongest_bragg_peak_of_the_cations": 0.167, "barriers_ev": {"electrons": 0.884, "holes": 3.395}, "r2scan_gap_at_one_k_point_ev": 3.136, "largest_force_left_ev_angstrom": 0.035, "structure_from_learned_potential": {"lattice_angstrom": [[9.228, 5.328, 0.0], [-9.228, 5.328, 0.0], [0.0, 0.0, 43.73]], "sites_fractional": [["Si", 0.9969, 0.5003, 0.6279], ["Si", 0.164, 0.8365, 0.6276], ["Si", 0.9919, 0.9996, 0.6267], ["Si", 0.1614, 0.3341, 0.6293], ["Si", 0.3263, 0.6716, 0.627], ["Si", 0.3359, 0.1703, 0.6277], ["Si", 0.4998, 0.4986, 0.6276], ["Si", 0.6586, 0.8257, 0.6261], ["Si", 0.4999, 0.0058, 0.6252], ["Si", 0.6615, 0.332, 0.6245], ["Si", 0.8346, 0.6695, 0.6274], ["Si", 0.8268, 0.1639, 0.6261], ["C", 0.1611, 0.6689, 0.6121], ["C", 0.3309, 0.002, 0.6125], ["C", 0.1653, 0.1682, 0.6147], ["C", 0.3308, 0.5019, 0.6148], ["C", 0.4963, 0.8356, 0.6126], ["C", 0.4964, 0.3336, 0.6112], ["C", 0.6654, 0.6635, 0.6121], ["C", 0.826, 0.996, 0.6119], ["C", 0.6644, 0.1683, 0.6109], ["C", 0.8302, 0.5001, 0.613], ["C", 0.9986, 0.836, 0.6126], ["C", 0.9975, 0.3328, 0.613], ["Si", 0.1655, 0.6671, 0.5693], ["Si", 0.3326, 0.0003, 0.5692], ["Si", 0.1667, 0.1673, 0.57], ["Si", 0.3325, 0.5001, 0.5701], ["Si", 0.4993, 0.8338, 0.5691], ["Si", 0.4991, 0.3334, 0.5686], ["Si", 0.6666, 0.6658, 0.5691], ["Si", 0.832, 0.9989, 0.569], ["Si", 0.6664, 0.1669, 0.5683], ["Si", 0.833, 0.5002, 0.5694], ["Si", 0.9997, 0.8336, 0.5693], ["Si", 0.0002, 0.3335, 0.5696], ["C", 0.1667, 0.5, 0.5548], ["C", 0.3333, 0.8333, 0.5548], ["C", 0.1667, 1.0, 0.5548], ["C", 0.3333, 0.3333, 0.5548], ["C", 0.5, 0.6667, 0.5548], ["C", 0.5, 0.1667, 0.5548], ["C", 0.6667, 0.5, 0.5548], ["C", 0.8333, 0.8333, 0.5548], ["C", 0.6667, 1.0, 0.5548], ["C", 0.8333, 0.3333, 0.5548], ["C", 0.0, 0.6667, 0.5548], ["C", 0.0, 0.1667, 0.5548], ["Si", 0.1667, 0.5, 0.5115], ["Si", 0.3333, 0.8333, 0.5115], ["Si", 0.1667, 1.0, 0.5115], ["Si", 0.3333, 0.3333, 0.5115], ["Si", 0.5, 0.6667, 0.5115], ["Si", 0.5, 0.1667, 0.5115], ["Si", 0.6667, 0.5, 0.5115], ["Si", 0.8333, 0.8333, 0.5115], ["Si", 0.6667, 1.0, 0.5115], ["Si", 0.8333, 0.3333, 0.5115], ["Si", 0.0, 0.6667, 0.5115], ["Si", 0.0, 0.1667, 0.5115], ["C", 0.1667, 0.6667, 0.4971], ["C", 0.3333, 0.0, 0.4971], ["C", 0.1667, 0.1667, 0.4971], ["C", 0.3333, 0.5, 0.4971], ["C", 0.5, 0.8333, 0.4971], ["C", 0.5, 0.3333, 0.4971], ["C", 0.6667, 0.6667, 0.4971], ["C", 0.8333, 0.0, 0.4971], ["C", 0.6667, 0.1667, 0.4971], ["C", 0.8333, 0.5, 0.4971], ["C", 0.0, 0.8333, 0.4971], ["C", 0.0, 0.3333, 0.4971], ["Si", 0.1667, 0.6667, 0.4539], ["Si", 0.3333, 0.0, 0.4539], ["Si", 0.1667, 0.1667, 0.4539], ["Si", 0.3333, 0.5, 0.4539], ["Si", 0.5, 0.8333, 0.4539], ["Si", 0.5, 0.3333, 0.4539], ["Si", 0.6667, 0.6667, 0.4539], ["Si", 0.8333, 0.0, 0.4539], ["Si", 0.6667, 0.1667, 0.4539], ["Si", 0.8333, 0.5, 0.4539], ["Si", 0.0, 0.8333, 0.4539], ["Si", 0.0, 0.3333, 0.4539], ["C", 1.0, 0.5, 0.4397], ["C", 0.1667, 0.8333, 0.4397], ["C", 0.0, 0.0, 0.4397], ["C", 0.1667, 0.3333, 0.4397], ["C", 0.3333, 0.6667, 0.4397], ["C", 0.3333, 0.1667, 0.4397], ["C", 0.5, 0.5, 0.4397], ["C", 0.6667, 0.8333, 0.4397], ["C", 0.5, 1.0, 0.4397], ["C", 0.6667, 0.3333, 0.4397], ["C", 0.8333, 0.6667, 0.4397], ["C", 0.8333, 0.1667, 0.4397], ["Si", 1.0, 0.5, 0.3964], ["Si", 0.1667, 0.8333, 0.3964], ["Si", 0.0, 0.0, 0.3964], ["Si", 0.1667, 0.3333, 0.3964], ["Si", 0.3333, 0.6667, 0.3964], ["Si", 0.3333, 0.1667, 0.3964], ["Si", 0.5, 0.5, 0.3964], ["Si", 0.6667, 0.8333, 0.3964], ["Si", 0.5, 1.0, 0.3964], ["Si", 0.6667, 0.3333, 0.3964], ["Si", 0.8333, 0.6667, 0.3964], ["Si", 0.8333, 0.1667, 0.3964], ["C", 0.1667, 0.6667, 0.3819], ["C", 0.3333, 0.0, 0.3819], ["C", 0.1667, 0.1667, 0.3819], ["C", 0.3333, 0.5, 0.3819], ["C", 0.5, 0.8333, 0.3819], ["C", 0.5, 0.3333, 0.3819], ["C", 0.6667, 0.6667, 0.3819], ["C", 0.8333, 0.0, 0.3819], ["C", 0.6667, 0.1667, 0.3819], ["C", 0.8333, 0.5, 0.3819], ["C", 0.0, 0.8333, 0.3819], ["C", 0.0, 0.3333, 0.3819], ["H", 0.1667, 0.6667, 0.3575], ["H", 0.3333, 0.0, 0.3575], ["H", 0.1667, 0.1667, 0.3575], ["H", 0.3333, 0.5, 0.3575], ["H", 0.5, 0.8333, 0.3575], ["H", 0.5, 0.3333, 0.3575], ["H", 0.6667, 0.6667, 0.3575], ["H", 0.8333, 0.0, 0.3575], ["H", 0.6667, 0.1667, 0.3575], ["H", 0.8333, 0.5, 0.3575], ["H", 0.0, 0.8333, 0.3575], ["H", 0.0, 0.3333, 0.3575], ["Si", 0.0019, 0.5006, 0.0018], ["Si", 0.1631, 0.8299, 0.9977], ["Si", 0.0021, 0.0032, 0.0017], ["Si", 0.1682, 0.3357, 0.0015], ["Si", 0.3341, 0.6735, 0.9982], ["Si", 0.333, 0.1692, 0.0011], ["Si", 0.4993, 0.5054, 0.0003], ["Si", 0.6697, 0.8384, 0.9992], ["Si", 0.5018, 0.0092, 0.9983], ["Si", 0.6745, 0.3407, 0.0005], ["Si", 0.834, 0.6699, 0.0013], ["Si", 0.837, 0.1771, 0.9979], ["C", 0.1677, 0.6685, 0.0144], ["C", 0.3318, 0.001, 0.0128], ["C", 0.1694, 0.17, 0.016], ["C", 0.3335, 0.5055, 0.0139], ["C", 0.5012, 0.8398, 0.0129], ["C", 0.5024, 0.3371, 0.0132], ["C", 0.6663, 0.6697, 0.0145], ["C", 0.8355, 0.007, 0.0132], ["C", 0.6686, 0.171, 0.0139], ["C", 0.8367, 0.5045, 0.0154], ["C", 0.0012, 0.8358, 0.0144], ["C", 0.002, 0.3348, 0.0152], ["Si", 0.1672, 0.6672, 0.0574], ["Si", 0.3328, 0.9996, 0.0569], ["Si", 0.1672, 0.1671, 0.0584], ["Si", 0.3333, 0.5016, 0.0574], ["Si", 0.5, 0.8347, 0.0567], ["Si", 0.5005, 0.3339, 0.0574], ["Si", 0.6663, 0.6673, 0.0576], ["Si", 0.8334, 0.0017, 0.057], ["Si", 0.667, 0.1668, 0.0572], ["Si", 0.8339, 0.5007, 0.0581], ["Si", 0.0006, 0.8336, 0.0576], ["Si", 0.0001, 0.333, 0.058], ["C", 0.1667, 0.5, 0.0718], ["C", 0.3333, 0.8333, 0.0718], ["C", 0.1667, 1.0, 0.0718], ["C", 0.3333, 0.3333, 0.0718], ["C", 0.5, 0.6667, 0.0718], ["C", 0.5, 0.1667, 0.0718], ["C", 0.6667, 0.5, 0.0718], ["C", 0.8333, 0.8333, 0.0718], ["C", 0.6667, 1.0, 0.0718], ["C", 0.8333, 0.3333, 0.0718], ["C", 0.0, 0.6667, 0.0718], ["C", 0.0, 0.1667, 0.0718], ["Si", 0.1667, 0.5, 0.1152], ["Si", 0.3333, 0.8333, 0.1152], ["Si", 0.1667, 1.0, 0.1152], ["Si", 0.3333, 0.3333, 0.1152], ["Si", 0.5, 0.6667, 0.1152], ["Si", 0.5, 0.1667, 0.1152], ["Si", 0.6667, 0.5, 0.1152], ["Si", 0.8333, 0.8333, 0.1152], ["Si", 0.6667, 1.0, 0.1152], ["Si", 0.8333, 0.3333, 0.1152], ["Si", 0.0, 0.6667, 0.1152], ["Si", 0.0, 0.1667, 0.1152], ["C", 0.1667, 0.6667, 0.1296], ["C", 0.3333, 0.0, 0.1296], ["C", 0.1667, 0.1667, 0.1296], ["C", 0.3333, 0.5, 0.1296], ["C", 0.5, 0.8333, 0.1296], ["C", 0.5, 0.3333, 0.1296], ["C", 0.6667, 0.6667, 0.1296], ["C", 0.8333, 0.0, 0.1296], ["C", 0.6667, 0.1667, 0.1296], ["C", 0.8333, 0.5, 0.1296], ["C", 0.0, 0.8333, 0.1296], ["C", 0.0, 0.3333, 0.1296], ["Si", 0.1667, 0.6667, 0.1727], ["Si", 0.3333, 0.0, 0.1727], ["Si", 0.1667, 0.1667, 0.1727], ["Si", 0.3333, 0.5, 0.1727], ["Si", 0.5, 0.8333, 0.1727], ["Si", 0.5, 0.3333, 0.1727], ["Si", 0.6667, 0.6667, 0.1727], ["Si", 0.8333, 0.0, 0.1727], ["Si", 0.6667, 0.1667, 0.1727], ["Si", 0.8333, 0.5, 0.1727], ["Si", 0.0, 0.8333, 0.1727], ["Si", 0.0, 0.3333, 0.1727], ["C", 1.0, 0.5, 0.187], ["C", 0.1667, 0.8333, 0.187], ["C", 0.0, 0.0, 0.187], ["C", 0.1667, 0.3333, 0.187], ["C", 0.3333, 0.6667, 0.187], ["C", 0.3333, 0.1667, 0.187], ["C", 0.5, 0.5, 0.187], ["C", 0.6667, 0.8333, 0.187], ["C", 0.5, 1.0, 0.187], ["C", 0.6667, 0.3333, 0.187], ["C", 0.8333, 0.6667, 0.187], ["C", 0.8333, 0.1667, 0.187], ["Si", 1.0, 0.5, 0.2303], ["Si", 0.1667, 0.8333, 0.2303], ["Si", 0.0, 0.0, 0.2303], ["Si", 0.1667, 0.3333, 0.2303], ["Si", 0.3333, 0.6667, 0.2303], ["Si", 0.3333, 0.1667, 0.2303], ["Si", 0.5, 0.5, 0.2303], ["Si", 0.6667, 0.8333, 0.2303], ["Si", 0.5, 1.0, 0.2303], ["Si", 0.6667, 0.3333, 0.2303], ["Si", 0.8333, 0.6667, 0.2303], ["Si", 0.8333, 0.1667, 0.2303], ["C", 0.1667, 0.6667, 0.2447], ["C", 0.3333, 0.0, 0.2447], ["C", 0.1667, 0.1667, 0.2447], ["C", 0.3333, 0.5, 0.2447], ["C", 0.5, 0.8333, 0.2447], ["C", 0.5, 0.3333, 0.2447], ["C", 0.6667, 0.6667, 0.2447], ["C", 0.8333, 0.0, 0.2447], ["C", 0.6667, 0.1667, 0.2447], ["C", 0.8333, 0.5, 0.2447], ["C", 0.0, 0.8333, 0.2447], ["C", 0.0, 0.3333, 0.2447], ["H", 0.1667, 0.6667, 0.2692], ["H", 0.3333, 0.0, 0.2692], ["H", 0.1667, 0.1667, 0.2692], ["H", 0.3333, 0.5, 0.2692], ["H", 0.5, 0.8333, 0.2692], ["H", 0.5, 0.3333, 0.2692], ["H", 0.6667, 0.6667, 0.2692], ["H", 0.8333, 0.0, 0.2692], ["H", 0.6667, 0.1667, 0.2692], ["H", 0.8333, 0.5, 0.2692], ["H", 0.0, 0.8333, 0.2692], ["H", 0.0, 0.3333, 0.2692], ["O", 0.5497, 0.6019, 0.7953], ["Si", 0.0003, 0.8462, 0.8829], ["O", 0.4995, 0.0291, 0.6631], ["Si", 0.5537, 0.711, 0.6945], ["O", 0.8317, 0.5042, 0.7309], ["Lu", 0.1497, 0.5136, 0.6977], ["O", 0.8303, 0.6703, 0.9645], ["O", 0.0958, 0.0896, 0.7186], ["O", 0.8443, 0.2098, 0.961], ["O", 0.2945, 0.9258, 0.8444], ["O", 0.6498, 0.2281, 0.7115], ["O", 0.8031, 0.0252, 0.7348], ["Si", 0.4217, 0.3759, 0.8708], ["O", 0.036, 0.4604, 0.7779], ["O", 0.366, 0.1849, 0.6659], ["O", 0.8855, 0.777, 0.9098], ["Si", 0.3124, 0.9307, 0.8826], ["Si", 0.799, 0.3345, 0.7314], ["O", 0.9044, 0.5404, 0.9211], ["O", 0.549, 0.863, 0.7061], ["O", 0.3331, 0.6836, 0.9605], ["O", 0.0351, 0.2228, 0.7852], ["O", 0.0276, 0.0224, 0.9645], ["O", 0.8525, 0.638, 0.7973], ["O", 0.5771, 0.7727, 0.7548], ["Si", 0.0516, 0.4048, 0.8771], ["O", 0.0103, 0.3857, 0.914], ["O", 0.7869, 0.7924, 0.8388], ["Lu", 0.5296, 0.215, 0.9312], ["O", 0.4952, 0.6615, 0.9118], ["O", 0.3132, 0.689, 0.6637], ["O", 0.7371, 0.2742, 0.7658], ["O", 0.5535, 0.821, 0.8248], ["O", 0.2804, 0.4833, 0.7947], ["Lu", 0.4976, 0.1727, 0.754], ["O", 0.848, 0.6775, 0.6651], ["O", 0.3948, 0.391, 0.9069], ["O", 0.1702, 0.3134, 0.964], ["Si", 0.5097, 0.168, 0.6834], ["O", 0.5053, 0.3594, 0.7265], ["Lu", 0.6881, 0.5012, 0.6936], ["Si", 0.8223, 0.6278, 0.9293], ["O", 0.6308, 0.7866, 0.6622], ["O", 0.2177, 0.7617, 0.7937], ["O", 0.1475, 0.1522, 0.915], ["O", 0.0017, 0.5038, 0.6645], ["Si", 0.5094, 0.5335, 0.9271], ["O", 0.6088, 0.9243, 0.8869], ["Si", 0.9079, 0.7568, 0.8239], ["Si", 0.7346, 0.8962, 0.8215], ["Si", 0.2248, 0.9026, 0.8087], ["O", 0.5047, 0.0298, 0.96], ["O", 0.6943, 0.351, 0.9631], ["Si", 0.1265, 0.1571, 0.879], ["O", 0.4086, 0.4923, 0.8476], ["O", 0.6547, 0.5279, 0.9192], ["O", 0.319, 0.1746, 0.9618], ["Lu", 0.4188, 0.7388, 0.7854], ["O", 0.6773, 0.6861, 0.712], ["O", 0.7307, 0.2532, 0.9137], ["O", 0.5274, 0.9742, 0.7588], ["O", 0.808, 0.0617, 0.8326], ["Lu", 0.4351, 0.7134, 0.8694], ["O", 0.9973, 0.4825, 0.9646], ["O", 0.9737, 0.7312, 0.8556], ["O", 0.0138, 0.9937, 0.8689], ["O", 0.9536, 0.8087, 0.7439], ["O", 0.175, 0.6963, 0.725], ["Lu", 0.8563, 0.2647, 0.8068], ["O", 0.1524, 0.8066, 0.9612], ["Lu", 0.0205, 0.6491, 0.7612], ["O", 0.8115, 0.1501, 0.6623], ["O", 0.8003, 0.8903, 0.7878], ["Lu", 0.7125, 0.1389, 0.8706], ["Lu", 0.5396, 0.8695, 0.9336], ["O", 0.284, 0.2107, 0.8626], ["Si", 0.1632, 0.1674, 0.9508], ["O", 0.1545, 0.3301, 0.6681], ["Lu", 0.1501, 0.6496, 0.9307], ["Lu", 0.3374, 0.8531, 0.6958], ["Si", 0.1349, 0.3854, 0.7715], ["Lu", 0.9445, 0.1505, 0.6958], ["O", 0.4509, 0.0897, 0.8877], ["O", 0.3377, 0.8112, 0.8999], ["O", 0.9377, 0.3322, 0.7183], ["Si", 0.6286, 0.9293, 0.7393], ["O", 0.6448, 0.1828, 0.8281], ["O", 0.6396, 0.3154, 0.6624], ["O", 0.5076, 0.4844, 0.6648], ["O", 0.9153, 0.356, 0.854], ["O", 0.3935, 0.0662, 0.7117], ["O", 0.4155, 0.3166, 0.8028], ["Lu", 0.3273, 0.3412, 0.7024], ["Si", 0.4163, 0.4628, 0.809], ["O", 0.1681, 0.8535, 0.6656], ["O", 0.4846, 0.5028, 0.9629], ["Lu", 0.9962, 0.024, 0.7622], ["O", 0.1593, 0.8954, 0.8974], ["O", 0.0648, 0.895, 0.8083], ["Si", 0.8698, 0.3548, 0.9381], ["O", 0.1936, 0.563, 0.8752], ["O", 0.3956, 0.5782, 0.704], ["O", 0.9747, 0.9977, 0.664], ["O", 0.3378, 0.0486, 0.7915], ["Lu", 0.7172, 0.6827, 0.7616], ["O", 0.0871, 0.2752, 0.8692], ["Lu", 0.0101, 0.8672, 0.6949], ["O", 0.1945, 0.3869, 0.7376], ["O", 0.5611, 0.3672, 0.8635], ["O", 0.6735, 0.8402, 0.9625], ["Lu", 0.4567, 0.1824, 0.8339]]}, "structure_after_r2scan": {"lattice_angstrom": [[9.228, 5.328, 0.0], [-9.228, 5.328, 0.0], [0.0, 0.0, 43.73]], "sites_fractional": [["Si", 0.9986, 0.498, 0.6281], ["Si", 0.1665, 0.8344, 0.6271], ["Si", 0.9931, 0.9972, 0.6263], ["Si", 0.1629, 0.3313, 0.6289], ["Si", 0.3282, 0.6688, 0.6269], ["Si", 0.3375, 0.168, 0.6276], ["Si", 0.5018, 0.4972, 0.6272], ["Si", 0.6599, 0.824, 0.6258], ["Si", 0.5014, 0.0033, 0.6251], ["Si", 0.6624, 0.3291, 0.6245], ["Si", 0.836, 0.6676, 0.6268], ["Si", 0.8284, 0.1623, 0.6261], ["C", 0.1627, 0.6665, 0.6122], ["C", 0.3328, 0.0004, 0.6124], ["C", 0.1666, 0.1659, 0.6146], ["C", 0.3323, 0.4998, 0.6147], ["C", 0.4976, 0.8336, 0.6126], ["C", 0.4978, 0.3318, 0.6113], ["C", 0.667, 0.6626, 0.6118], ["C", 0.8272, 0.9945, 0.6119], ["C", 0.6658, 0.1663, 0.6109], ["C", 0.8314, 0.4978, 0.6132], ["C", 0.0005, 0.8343, 0.6125], ["C", 0.9988, 0.331, 0.613], ["Si", 0.1657, 0.6666, 0.5693], ["Si", 0.3329, 0.0001, 0.5691], ["Si", 0.167, 0.1669, 0.5699], ["Si", 0.3327, 0.4997, 0.5701], ["Si", 0.4994, 0.8336, 0.5691], ["Si", 0.4993, 0.3331, 0.5687], ["Si", 0.667, 0.6656, 0.569], ["Si", 0.832, 0.9986, 0.569], ["Si", 0.6666, 0.1665, 0.5684], ["Si", 0.833, 0.4996, 0.5695], ["Si", 0.0, 0.8333, 0.5692], ["Si", 0.0003, 0.3332, 0.5697], ["C", 0.1667, 0.5, 0.5548], ["C", 0.3333, 0.8333, 0.5548], ["C", 0.1667, 1.0, 0.5548], ["C", 0.3333, 0.3333, 0.5548], ["C", 0.5, 0.6667, 0.5548], ["C", 0.5, 0.1667, 0.5548], ["C", 0.6667, 0.5, 0.5548], ["C", 0.8333, 0.8333, 0.5548], ["C", 0.6667, 1.0, 0.5548], ["C", 0.8333, 0.3333, 0.5548], ["C", 0.0, 0.6667, 0.5548], ["C", 0.0, 0.1667, 0.5548], ["Si", 0.1667, 0.5, 0.5115], ["Si", 0.3333, 0.8333, 0.5115], ["Si", 0.1667, 1.0, 0.5115], ["Si", 0.3333, 0.3333, 0.5115], ["Si", 0.5, 0.6667, 0.5115], ["Si", 0.5, 0.1667, 0.5115], ["Si", 0.6667, 0.5, 0.5115], ["Si", 0.8333, 0.8333, 0.5115], ["Si", 0.6667, 1.0, 0.5115], ["Si", 0.8333, 0.3333, 0.5115], ["Si", 0.0, 0.6667, 0.5115], ["Si", 0.0, 0.1667, 0.5115], ["C", 0.1667, 0.6667, 0.4971], ["C", 0.3333, 0.0, 0.4971], ["C", 0.1667, 0.1667, 0.4971], ["C", 0.3333, 0.5, 0.4971], ["C", 0.5, 0.8333, 0.4971], ["C", 0.5, 0.3333, 0.4971], ["C", 0.6667, 0.6667, 0.4971], ["C", 0.8333, 0.0, 0.4971], ["C", 0.6667, 0.1667, 0.4971], ["C", 0.8333, 0.5, 0.4971], ["C", 0.0, 0.8333, 0.4971], ["C", 0.0, 0.3333, 0.4971], ["Si", 0.1667, 0.6667, 0.4539], ["Si", 0.3333, 0.0, 0.4539], ["Si", 0.1667, 0.1667, 0.4539], ["Si", 0.3333, 0.5, 0.4539], ["Si", 0.5, 0.8333, 0.4539], ["Si", 0.5, 0.3333, 0.4539], ["Si", 0.6667, 0.6667, 0.4539], ["Si", 0.8333, 0.0, 0.4539], ["Si", 0.6667, 0.1667, 0.4539], ["Si", 0.8333, 0.5, 0.4539], ["Si", 0.0, 0.8333, 0.4539], ["Si", 0.0, 0.3333, 0.4539], ["C", 1.0, 0.5, 0.4397], ["C", 0.1667, 0.8333, 0.4397], ["C", 0.0, 0.0, 0.4397], ["C", 0.1667, 0.3333, 0.4397], ["C", 0.3333, 0.6667, 0.4397], ["C", 0.3333, 0.1667, 0.4397], ["C", 0.5, 0.5, 0.4397], ["C", 0.6667, 0.8333, 0.4397], ["C", 0.5, 1.0, 0.4397], ["C", 0.6667, 0.3333, 0.4397], ["C", 0.8333, 0.6667, 0.4397], ["C", 0.8333, 0.1667, 0.4397], ["Si", 1.0, 0.5, 0.3964], ["Si", 0.1667, 0.8333, 0.3964], ["Si", 0.0, 0.0, 0.3964], ["Si", 0.1667, 0.3333, 0.3964], ["Si", 0.3333, 0.6667, 0.3964], ["Si", 0.3333, 0.1667, 0.3964], ["Si", 0.5, 0.5, 0.3964], ["Si", 0.6667, 0.8333, 0.3964], ["Si", 0.5, 1.0, 0.3964], ["Si", 0.6667, 0.3333, 0.3964], ["Si", 0.8333, 0.6667, 0.3964], ["Si", 0.8333, 0.1667, 0.3964], ["C", 0.1667, 0.6667, 0.3819], ["C", 0.3333, 0.0, 0.3819], ["C", 0.1667, 0.1667, 0.3819], ["C", 0.3333, 0.5, 0.3819], ["C", 0.5, 0.8333, 0.3819], ["C", 0.5, 0.3333, 0.3819], ["C", 0.6667, 0.6667, 0.3819], ["C", 0.8333, 0.0, 0.3819], ["C", 0.6667, 0.1667, 0.3819], ["C", 0.8333, 0.5, 0.3819], ["C", 0.0, 0.8333, 0.3819], ["C", 0.0, 0.3333, 0.3819], ["H", 0.1667, 0.6667, 0.3575], ["H", 0.3333, 0.0, 0.3575], ["H", 0.1667, 0.1667, 0.3575], ["H", 0.3333, 0.5, 0.3575], ["H", 0.5, 0.8333, 0.3575], ["H", 0.5, 0.3333, 0.3575], ["H", 0.6667, 0.6667, 0.3575], ["H", 0.8333, 0.0, 0.3575], ["H", 0.6667, 0.1667, 0.3575], ["H", 0.8333, 0.5, 0.3575], ["H", 0.0, 0.8333, 0.3575], ["H", 0.0, 0.3333, 0.3575], ["Si", 0.0019, 0.4978, 0.0023], ["Si", 0.1636, 0.8293, 0.9986], ["Si", 0.0016, 1.0, 0.0017], ["Si", 0.1677, 0.3312, 0.0008], ["Si", 0.3346, 0.6707, 0.9986], ["Si", 0.3354, 0.1673, 0.0012], ["Si", 0.4984, 0.5027, 0.0008], ["Si", 0.67, 0.8371, 0.9993], ["Si", 0.5023, 0.0063, 0.9978], ["Si", 0.675, 0.3365, 0.9997], ["Si", 0.8324, 0.6667, 0.0011], ["Si", 0.838, 0.1742, 0.9979], ["C", 0.168, 0.6666, 0.0144], ["C", 0.3331, 0.9994, 0.0131], ["C", 0.1699, 0.1671, 0.0158], ["C", 0.3321, 0.5018, 0.0139], ["C", 0.5014, 0.8375, 0.013], ["C", 0.5041, 0.3357, 0.013], ["C", 0.6661, 0.6678, 0.0144], ["C", 0.8361, 0.0049, 0.0133], ["C", 0.6692, 0.1682, 0.0137], ["C", 0.8362, 0.502, 0.015], ["C", 0.9995, 0.8326, 0.0145], ["C", 0.0029, 0.3324, 0.0152], ["Si", 0.1672, 0.6667, 0.0575], ["Si", 0.3331, 0.9993, 0.057], ["Si", 0.1672, 0.1667, 0.0583], ["Si", 0.3325, 0.5006, 0.0574], ["Si", 0.5, 0.8343, 0.0567], ["Si", 0.501, 0.3336, 0.0573], ["Si", 0.6663, 0.667, 0.0575], ["Si", 0.8335, 0.0014, 0.057], ["Si", 0.6671, 0.1663, 0.057], ["Si", 0.8336, 0.5002, 0.0579], ["Si", 1.0, 0.8329, 0.0576], ["Si", 0.0004, 0.3325, 0.0579], ["C", 0.1667, 0.5, 0.0718], ["C", 0.3333, 0.8333, 0.0718], ["C", 0.1667, 1.0, 0.0718], ["C", 0.3333, 0.3333, 0.0718], ["C", 0.5, 0.6667, 0.0718], ["C", 0.5, 0.1667, 0.0718], ["C", 0.6667, 0.5, 0.0718], ["C", 0.8333, 0.8333, 0.0718], ["C", 0.6667, 1.0, 0.0718], ["C", 0.8333, 0.3333, 0.0718], ["C", 0.0, 0.6667, 0.0718], ["C", 0.0, 0.1667, 0.0718], ["Si", 0.1667, 0.5, 0.1152], ["Si", 0.3333, 0.8333, 0.1152], ["Si", 0.1667, 1.0, 0.1152], ["Si", 0.3333, 0.3333, 0.1152], ["Si", 0.5, 0.6667, 0.1152], ["Si", 0.5, 0.1667, 0.1152], ["Si", 0.6667, 0.5, 0.1152], ["Si", 0.8333, 0.8333, 0.1152], ["Si", 0.6667, 1.0, 0.1152], ["Si", 0.8333, 0.3333, 0.1152], ["Si", 0.0, 0.6667, 0.1152], ["Si", 0.0, 0.1667, 0.1152], ["C", 0.1667, 0.6667, 0.1296], ["C", 0.3333, 0.0, 0.1296], ["C", 0.1667, 0.1667, 0.1296], ["C", 0.3333, 0.5, 0.1296], ["C", 0.5, 0.8333, 0.1296], ["C", 0.5, 0.3333, 0.1296], ["C", 0.6667, 0.6667, 0.1296], ["C", 0.8333, 0.0, 0.1296], ["C", 0.6667, 0.1667, 0.1296], ["C", 0.8333, 0.5, 0.1296], ["C", 0.0, 0.8333, 0.1296], ["C", 0.0, 0.3333, 0.1296], ["Si", 0.1667, 0.6667, 0.1727], ["Si", 0.3333, 0.0, 0.1727], ["Si", 0.1667, 0.1667, 0.1727], ["Si", 0.3333, 0.5, 0.1727], ["Si", 0.5, 0.8333, 0.1727], ["Si", 0.5, 0.3333, 0.1727], ["Si", 0.6667, 0.6667, 0.1727], ["Si", 0.8333, 0.0, 0.1727], ["Si", 0.6667, 0.1667, 0.1727], ["Si", 0.8333, 0.5, 0.1727], ["Si", 0.0, 0.8333, 0.1727], ["Si", 0.0, 0.3333, 0.1727], ["C", 1.0, 0.5, 0.187], ["C", 0.1667, 0.8333, 0.187], ["C", 0.0, 0.0, 0.187], ["C", 0.1667, 0.3333, 0.187], ["C", 0.3333, 0.6667, 0.187], ["C", 0.3333, 0.1667, 0.187], ["C", 0.5, 0.5, 0.187], ["C", 0.6667, 0.8333, 0.187], ["C", 0.5, 1.0, 0.187], ["C", 0.6667, 0.3333, 0.187], ["C", 0.8333, 0.6667, 0.187], ["C", 0.8333, 0.1667, 0.187], ["Si", 1.0, 0.5, 0.2303], ["Si", 0.1667, 0.8333, 0.2303], ["Si", 0.0, 0.0, 0.2303], ["Si", 0.1667, 0.3333, 0.2303], ["Si", 0.3333, 0.6667, 0.2303], ["Si", 0.3333, 0.1667, 0.2303], ["Si", 0.5, 0.5, 0.2303], ["Si", 0.6667, 0.8333, 0.2303], ["Si", 0.5, 1.0, 0.2303], ["Si", 0.6667, 0.3333, 0.2303], ["Si", 0.8333, 0.6667, 0.2303], ["Si", 0.8333, 0.1667, 0.2303], ["C", 0.1667, 0.6667, 0.2447], ["C", 0.3333, 0.0, 0.2447], ["C", 0.1667, 0.1667, 0.2447], ["C", 0.3333, 0.5, 0.2447], ["C", 0.5, 0.8333, 0.2447], ["C", 0.5, 0.3333, 0.2447], ["C", 0.6667, 0.6667, 0.2447], ["C", 0.8333, 0.0, 0.2447], ["C", 0.6667, 0.1667, 0.2447], ["C", 0.8333, 0.5, 0.2447], ["C", 0.0, 0.8333, 0.2447], ["C", 0.0, 0.3333, 0.2447], ["H", 0.1667, 0.6667, 0.2692], ["H", 0.3333, 0.0, 0.2692], ["H", 0.1667, 0.1667, 0.2692], ["H", 0.3333, 0.5, 0.2692], ["H", 0.5, 0.8333, 0.2692], ["H", 0.5, 0.3333, 0.2692], ["H", 0.6667, 0.6667, 0.2692], ["H", 0.8333, 0.0, 0.2692], ["H", 0.6667, 0.1667, 0.2692], ["H", 0.8333, 0.5, 0.2692], ["H", 0.0, 0.8333, 0.2692], ["H", 0.0, 0.3333, 0.2692], ["O", 0.5483, 0.5742, 0.7916], ["Si", 0.9833, 0.8018, 0.8822], ["O", 0.5017, 0.0249, 0.6633], ["Si", 0.5527, 0.6987, 0.6933], ["O", 0.8364, 0.4957, 0.7302], ["Lu", 0.1545, 0.506, 0.6972], ["O", 0.8223, 0.6625, 0.9639], ["O", 0.1041, 0.0853, 0.7176], ["O", 0.851, 0.2071, 0.9607], ["O", 0.2876, 0.8937, 0.8457], ["O", 0.6547, 0.218, 0.7114], ["O", 0.8071, 0.0094, 0.7337], ["Si", 0.4041, 0.3549, 0.8728], ["O", 0.0486, 0.4491, 0.7785], ["O", 0.3687, 0.1811, 0.666], ["O", 0.8566, 0.7404, 0.9068], ["Si", 0.2936, 0.8879, 0.8838], ["Si", 0.8023, 0.3258, 0.7311], ["O", 0.8915, 0.5224, 0.9219], ["O", 0.5473, 0.8484, 0.7066], ["O", 0.3334, 0.6812, 0.9607], ["O", 0.032, 0.2026, 0.7846], ["O", 0.0269, 0.0158, 0.9645], ["O", 0.8512, 0.6142, 0.7951], ["O", 0.5831, 0.7651, 0.7559], ["Si", 0.0598, 0.3841, 0.8776], ["O", 0.0217, 0.3997, 0.9135], ["O", 0.7913, 0.7717, 0.8375], ["Lu", 0.5369, 0.2165, 0.9266], ["O", 0.5185, 0.6619, 0.9121], ["O", 0.3174, 0.6834, 0.6639], ["O", 0.7436, 0.27, 0.766], ["O", 0.5594, 0.7961, 0.8234], ["O", 0.2837, 0.4448, 0.7967], ["Lu", 0.503, 0.1614, 0.7555], ["O", 0.8509, 0.6747, 0.6645], ["O", 0.3728, 0.39, 0.9072], ["O", 0.1687, 0.3033, 0.963], ["Si", 0.5125, 0.1636, 0.6839], ["O", 0.5125, 0.3523, 0.7255], ["Lu", 0.6937, 0.4961, 0.6926], ["Si", 0.8036, 0.6031, 0.93], ["O", 0.6325, 0.7845, 0.662], ["O", 0.229, 0.7421, 0.7931], ["O", 0.1624, 0.1257, 0.9153], ["O", 0.005, 0.5, 0.6647], ["Si", 0.4993, 0.5195, 0.9279], ["O", 0.6076, 0.9153, 0.8864], ["Si", 0.908, 0.7305, 0.8222], ["Si", 0.7396, 0.8745, 0.8195], ["Si", 0.2313, 0.8786, 0.8092], ["O", 0.5053, 0.0229, 0.9597], ["O", 0.6976, 0.341, 0.9622], ["Si", 0.1093, 0.1246, 0.8812], ["O", 0.4425, 0.4825, 0.8469], ["O", 0.6341, 0.4911, 0.9216], ["O", 0.324, 0.1718, 0.9622], ["Lu", 0.4159, 0.6977, 0.7857], ["O", 0.6788, 0.6787, 0.711], ["O", 0.7386, 0.2402, 0.9124], ["O", 0.5411, 0.9769, 0.7575], ["O", 0.8143, 0.0411, 0.8297], ["Lu", 0.4486, 0.6941, 0.8692], ["O", 0.998, 0.4793, 0.965], ["O", 0.9617, 0.6927, 0.854], ["O", 0.0205, 0.9599, 0.8696], ["O", 0.9606, 0.7967, 0.7422], ["O", 0.1808, 0.6881, 0.7245], ["Lu", 0.8604, 0.2532, 0.8066], ["O", 0.1522, 0.8085, 0.9621], ["Lu", 0.0289, 0.6377, 0.7606], ["O", 0.8154, 0.1492, 0.6624], ["O", 0.8079, 0.8666, 0.7866], ["Lu", 0.7545, 0.1234, 0.8719], ["Lu", 0.534, 0.8605, 0.9338], ["O", 0.2556, 0.2112, 0.8603], ["Si", 0.1669, 0.1574, 0.951], ["O", 0.1566, 0.3244, 0.6678], ["Lu", 0.1445, 0.649, 0.9335], ["Lu", 0.3423, 0.8488, 0.6958], ["Si", 0.1396, 0.366, 0.7723], ["Lu", 0.9482, 0.1437, 0.6949], ["O", 0.4114, 0.0503, 0.8916], ["O", 0.3286, 0.7696, 0.8983], ["O", 0.9429, 0.3241, 0.7187], ["Si", 0.6317, 0.9182, 0.7391], ["O", 0.6587, 0.1717, 0.8335], ["O", 0.6409, 0.3102, 0.6626], ["O", 0.514, 0.4866, 0.6646], ["O", 0.9396, 0.3524, 0.8514], ["O", 0.3964, 0.0618, 0.7122], ["O", 0.4436, 0.2963, 0.8057], ["Lu", 0.3284, 0.3286, 0.7027], ["Si", 0.4302, 0.4368, 0.8093], ["O", 0.1733, 0.8491, 0.6652], ["O", 0.4772, 0.5005, 0.9636], ["Lu", 0.9958, 0.0095, 0.7601], ["O", 0.132, 0.8249, 0.8984], ["O", 0.0689, 0.8644, 0.8078], ["Si", 0.8703, 0.3504, 0.9383], ["O", 0.2213, 0.5076, 0.8701], ["O", 0.3959, 0.5664, 0.7041], ["O", 0.9764, 0.992, 0.6637], ["O", 0.3481, 0.0294, 0.7944], ["Lu", 0.7212, 0.6648, 0.7594], ["O", 0.0164, 0.205, 0.8794], ["Lu", 0.015, 0.8598, 0.6934], ["O", 0.2019, 0.3764, 0.7384], ["O", 0.5281, 0.3144, 0.8741], ["O", 0.6739, 0.8421, 0.9626], ["Lu", 0.4623, 0.1513, 0.839]]}, "definitions": "The barrier for holes is the channel's valence edge less the insulator's, and that for electrons is the insulator's conduction edge less the channel's. By our own rule, the glass's valence edge passes over one filled level for every 20 anions, which in oxides usually puts it 0.2 to 0.7 eV under the highest, and with nitrogen can put it further. Its conduction edge passes over up to as many empty levels that are spread over fewer than ten atoms.", "run_times": ["r²SCAN and HSE06 on the channel's crystal (8 atoms): 8 s on 16 vCPUs (Intel Xeon).", "melt, quench and vibrations of the glass with PET-MAD, 6 runs (110 atoms): 1,744 to 3,877 s each on 4 vCPUs (AMD EPYC).", "r²SCAN relaxation of the glass in the DFT code, 6 runs (110 atoms): 116 to 485 s each on 16 vCPUs (AMD EPYC, Intel Xeon).", "levels of the glass in the DFT code, once with HSE06 and twice with dielectric-dependent PBE0, 6 runs (110 atoms): 393 to 853 s each on 16 vCPUs (AMD EPYC, Intel Xeon).", "melt and quench of the insulator on the channel with PET-MAD, 10 runs (279 atoms): 1,204 to 2,009 s each on 16 vCPUs (AMD EPYC).", "r²SCAN relaxation of the stack in the DFT code, 10 runs (375 atoms): 224 to 654 s each on 16 vCPUs (AMD EPYC, Intel Xeon)."]}